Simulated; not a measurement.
{"fragment": "IrH(PF3)", "formula": "IrPHF3", "face": "IrAl(110)", "about": "Part of a network of reactions for the thermal atomic layer deposition of IrAl on itself. The slab was cut from the crystal at rev-vdW-DF2's lattice (a = 3.006 Å), and is 6.5 Å thick, with its lowest 50% of atoms held and Al and Ir outermost. In rev-vdW-DF2 it had the lowest surface energy, by only 1 to 3%, of 8 endings of 5 low-index faces that aren't polar, each in its smallest cell, at chemical potentials midway between those of the film's equilibria with its two neighbouring solids. In rev-vdW-DF2's tests of this slab with Cl, CO and an adatom, a finer k-mesh than the energies' moved an energy of adsorption by up to 0.04 eV (2.2%), a wider cell (where the site was the same) by 0.02 eV (1.0%), and more held layers by 0.08 eV (4.1%), where the percentages are of those energies' mean size.", "method": "Plane-wave PAW DFT. rev-vdW-DF2 made the structures and vibrations, from starts that learned potentials proposed, and r²SCAN+rVV10, optB88-vdW and RPBE are single points on those structures. optB88-vdW is close kin to rev-vdW-DF2, so their agreement shows little, and RPBE has no dispersion, so it binds large fragments too weakly. A star marks what is adsorbed. Each fragment is alone in its cell on a clean face, where a film that grows is crowded and rough. Energies are electronic, with no zero-point energy unless they say so. The slab is Al32Ir32, with its lowest 32 atoms held, in a cell of 1.02 nm² by 25 Å, with a dipole correction. Its k-mesh is 2×2 shifted for structures and 3×3 for energies, which are extrapolated from a Gaussian smearing of 0.2 eV. Each energy had a search for lower electronic states. rev-vdW-DF2's also tested for a magnet, and the other methods have spin only where it found one. Free molecules and solids were relaxed in rev-vdW-DF2 too, in cells and meshes of their own, and each method has one cutoff for them and the slab. Atoms count as bonded within 1.22 times the sum of their covalent radii plus 0.1 Å, and hollows of different stacking aren't told apart. Wavenumbers are with the slab held still, so by the reduced mass the stretch of a bond to one of its atoms is too low, by up to about half where that atom is much the lighter.", "search": "The learned potential PET-MAD relaxed 112 starts, which were made by docking it at random sites. It then tried 96 changes to the lowest. Another learned potential relaxed 144 more starts. DFT relaxed 2 of the proposed structures.", "known_errors": ["Against 9 binding energies of H, O and small molecules on Ru, Rh and Ir, derived from measurements, the mean absolute error was 0.33 eV (29% of the mean size) in rev-vdW-DF2, 0.49 (43%) in r²SCAN+rVV10, 0.33 (29%) in optB88-vdW and 0.29 (25%) in RPBE. In rev-vdW-DF2, all of them were too strong. RPBE's error is mostly that of NH₃ and two alkanes, which it binds too weakly or not at all. In rev-vdW-DF2, 7 differences between them of over 0.2 eV (0.61 on average) were 25% off, and 100% had the right sign. So rev-vdW-DF2 missed our pass mark (0.2 eV and 25%, with differences under 50% off and 85% right in sign). Trends between faces are barely tested. No measured case had a halogen, a precursor or a large ligand, or was on Mo or a compound.", "In all 26 whole reactions that were checked against tabulated enthalpies (of metal halides, carbonyls and RuO₄), all four methods put the way from the gaseous precursor to the film too far uphill, by a mean 1.6 to 1.9 eV a molecule (47% to 57% of the mean size). Their spread doesn't show this error, and how it's shared among the steps is unknown.", "A random 75 early fragments were searched again, about three times as hard and from another seed. In rev-vdW-DF2 that found a state over 0.1 eV lower (3% of a mean formation energy) in 6 of them, by at most 0.8 eV. The larger ones among them had had about 50 to 65 starts on PET-MAD, where later ones have 112."], "first_starts_that_became_something_else_on_PET-MAD": {"IrH(PF2)* + F*": 16, "IrH(PF)* + 2 F*": 5, "IrH(PF2)F*": 2, "Ir(PF3)* + H*": 2}, "formation_energy_eV": {"reaction": "Ir(solid) + 3 HF(g) + PH3(g) → IrH(PF3)* + 2.5 H2(g)", "rev-vdW-DF2": -2.54, "r²SCAN+rVV10": -2.98, "optB88-vdW": -2.76, "RPBE": -1.72, "range": "1.26 eV, 50% of their mean size (0.44 eV without RPBE)", "signs": "agree"}, "in_rev-vdW-DF2": {"bonded": "Ir to 2 Al and 2 Ir; H to 1 Ir", "bonds_to_the_slab_Å": {"Ir1–Al(s)": [2.39, 2.39], "Ir1–Ir(s)": [2.73, 2.9], "H6–Ir(s)": [1.71]}, "own_bonds_Å": {"Ir1–P3": 2.16, "F2–P3": 1.58, "P3–F4": 1.58, "P3–F5": 1.58, "Ir1–H6": 1.88}, "bader_charge_e": -1.14, "bader_charges_e": {"Ir1": -0.99, "F2": -0.81, "P3": 2.41, "F4": -0.79, "F5": -0.81, "H6": -0.15}, "work_function_eV": {"clean": 5.22, "with_it": 5.45}, "d_band_centre_of_the_bonded_atoms_when_clean_eV": -1.69, "largest_move_of_a_slab_atom_Å": 0.2, "wavenumbers_cm-1": "33 39 45 87 112 117 194 221 257 346 360 471 505 802 811 819 917 1556", "structure_Å": "Ir1 0.00 0.00 1.63; F2 -2.89 0.58 3.08; P3 -1.36 0.96 3.01; F4 -1.05 0.75 4.55; F5 -1.52 2.53 3.07; H6 1.53 -1.09 1.56; Al(s) 0.88 1.45 -0.06; Al(s) -1.07 -1.31 -0.06; Ir(s) -1.83 1.29 -0.22; Ir(s) 1.70 -1.20 -0.14"}, "run_times": ["a search for a fragment's poses with the learned potential PET-MAD (70 atoms): 405 s on 16 vCPUs (AMD EPYC).", "relaxations with a learned potential, and not DFT (70 atoms): 30 s on one shared H100.", "rev-vdW-DF2 relaxation of a slab, 3 runs (64 to 70 atoms): 18 to 85 s each on 16 vCPUs (AMD EPYC, Intel Xeon).", "rev-vdW-DF2 single point on a slab, with a search for lower electronic states, 3 runs (64 to 70 atoms): 13 to 246 s each on 16 vCPUs (AMD EPYC, Intel Xeon).", "r²SCAN+rVV10 single point on a slab, with a search for lower electronic states, 2 runs (64 to 70 atoms): 79 to 412 s each on 16 vCPUs (AMD EPYC, Intel Xeon).", "optB88-vdW single point on a slab, with a search for lower electronic states, 2 runs (64 to 70 atoms): 30 to 107 s each on 16 vCPUs (AMD EPYC, Intel Xeon).", "RPBE single point on a slab, with a search for lower electronic states, 2 runs (64 to 70 atoms): 19 to 28 s each on 16 vCPUs (AMD EPYC).", "rev-vdW-DF2 force constants of an adsorbate by finite differences in the DFT code (70 atoms): 296 s on 16 vCPUs (AMD EPYC)."]}